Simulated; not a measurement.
{"case": "Zr in place of Ni at the interface of NiSi₀.₅Ge₀.₅(010) on Si₀.₅Ge₀.₅(001)", "method": "The results below are calculated by density functional theory, and not measured. Each follows the name of its functional. The learned potential PET-MAD relaxed 226 starting structures. From its lowest and undistorted sites, r²SCAN in our DFT code (PAW, 500 eV, Gaussian smearing of 0.1 eV) relaxed 21 to 0.02 eV/Å on a shifted 3×3 k-mesh, and gave the listed sites' values on 5×5. The slab has a dipole correction. Its two ends are held, at the distance that PET-MAD's relaxation or else the clean cell gave, unless r²SCAN's stress across it was over 0.3 GPa and so reset that. HSE06, also in our DFT code, ran on the whole cell at r²SCAN's structures. Its value is its difference from r²SCAN on 3×3, added to r²SCAN's. Taking that on 2×2 instead moves the energies and shifts that are given by up to 0.06 eV. For 3 of HSE06's sites our DFT code warned that a state with a gap or unpaired electrons might lie lower, which wasn't pursued. Band edges are the bulk crystal's in the same functional, placed in the cell by the potential at its atoms. For the lower density, only each region's lowest site, and any undistorted rival of a distorted one, were relaxed again by r²SCAN in a wider cell, with spin where they had it and values on 3×3. The meshes leave a change of under about 0.03 eV between the densities unresolved. A site has spin only where a moment is given. Nothing has spin–orbit coupling.", "check_against_measurements": "This method failed its check against measurements: r²SCAN missed 14 segregation and partition energies at silicides and germanides by 0.46 eV (root mean square), against 0.28 eV for guessing zero, though nearly all of those rest on one study each and about half weren't at equilibrium. Its shifts at the lowest site missed 22 measured changes in the effective barrier, mostly at unknown densities of dopant, by 0.26 eV, against 0.29 eV for guessing no change, and had the right sign for only 11 of the 15 that were 0.1 eV or more. No measurement tested the segregation energy from the semiconductor's interior, which site is lowest, the barriers themselves, or any value in HSE06 or at the lower density.", "numerical_checks": "In 24 cases at contacts, r²SCAN single points in VASP came within 0.08 eV of our DFT code's for one segregation energy each and any shift, and a finer k-mesh moved those by up to 0.04 eV. A longer search found no lower site for that energy but for a form of Se in Si that only a dense sheet can take. A slab thinner by a fifth moved four dopants' energies at one contact by up to 0.07 eV from the semiconductor's interior and 0.13 eV from the metal's.", "limits": "This is one ordered interface at 0 K, with one dopant atom in each cell. It has no steps, dislocations, vacancies, clusters or second phases, which can dominate a real sample, and nothing tests whether so much of the dopant would dissolve.", "interface": "Calculated figures here are r²SCAN's, unless another method is named. NiSi₀.₅Ge₀.₅ (MnP type, with a = 5.21, b = 3.38 and c = 5.72 Å before straining) is laid with its (010) face on Si₀.₅Ge₀.₅(001), and its [1 0 0] direction along the semiconductor's [1 0 0]. The semiconductor has r²SCAN's own lattice, and the contact is strained to fit it, by +6.4% along that direction and −3.0% across it. This orientation was picked because it fits a small cell, and needn't be the one in which a real film grows. The SiGe is an ordered stand-in for the random alloy, in which every atom has two Si and two Ge neighbours. The contact's Si and Ge are ordered too. The Si₀.₅Ge₀.₅ ends in a plane of 2 Ge and 2 Si. The next plane has 2 Si, and the one over it 4 Ni, 2 Si and 2 Ge. At the interface, 2 Si lie off the contact's own sites, and are counted with it. The bonds from the semiconductor to the contact, up to 1.2 times the sum of the covalent radii, are 4 Si–Ni of 2.39 to 2.43 Å, 2 Ge–Si of 2.46 Å, 2 Ge–Ni of 2.46 Å and 2 Si–Si of 2.36 to 2.37 Å. The slab has 29 Å of the semiconductor under 16 Å of the contact. The contact's far face is held on the strained crystal's sites, and is bare. Hydrogen closes every bond of the semiconductor's far face. The learned potential PET-MAD searched over where each crystal ends and how the two lie, with single atoms of Ni and Si added or removed, and r²SCAN relaxed 10 of its lowest structures. The lowest of those was taken. Short anneals with that potential then found no lower arrangement of the same atoms. The search may have missed a lower structure, and kept only abrupt ones, so any mixing or further reaction of the two crystals is left out. The structure wasn't compared with a measured one.", "definitions": "The segregation energy is that of the cell with Zr on the lowest site found at the interface, less that with it on the lowest found in one side's interior, both in place of Ni. It is negative where the dopant prefers the interface, which reaches from about 3.8 Å under the boundary to 4.1 Å over it. The boundary is the height at which Si₀.₅Ge₀.₅, below, meets NiSi₀.₅Ge₀.₅. The energies in sites count from that lowest site at the interface. Every cell is neutral and has one dopant, so in an interior too the dopants form a sheet. Its carriers can pass to the other side, 1 to 2 nm away, so that reference isn't a bulk crystal's at a set Fermi level. The shift is the doped cell's barrier for electrons less the clean cell's, from the electrostatic potential at the deep atoms of each side, so that it includes any band bending in the first 1 to 2 nm. The barrier for holes changes by as much the other way. A barrier lies between the Fermi level and a band edge of bulk Si₀.₅Ge₀.₅, and is negative where the Fermi level is in that band. Zr was also tried in place of Ge or Si or as an interstitial, with DFT only where the potential put that near the lowest. Sites that replace different atoms are compared at the chemical potentials that the crystals Si, Ge and Ni₂SiGe set.", "warnings": ["Some of these results are doubtful; see the notes after them."], "dopant_density_in_1e14_per_cm2": 1.62, "segregation_energy_eV": {"from the interior of NiSi₀.₅Ge₀.₅": {"r2SCAN": -1.39, "HSE06": -1.41}}, "electron_barrier_shift_eV": {"r2SCAN": -0.15, "HSE06": -0.19}, "lowest_site_at_the_interface": {"relaxed_in": "r2SCAN", "place": "the second atomic layer of NiSi₀.₅Ge₀.₅", "sort": "in place of Ni", "height_over_the_boundary_A": 1.2, "neighbours": "3 Ge at 2.64 to 2.73 Å, 6 Si at 2.65 to 3.08 Å and 4 Ni at 2.90 to 3.29 Å", "replaces_atom": 99, "moved_off_that_site_A": 0.9, "largest_move_of_another_atom_A": 0.9}, "barriers_eV": {"r2SCAN": {"clean": {"for electrons": 0.54, "for holes": 0.06}, "doped": {"for electrons": 0.39, "for holes": 0.21}}, "HSE06": {"clean": {"for electrons": 0.73, "for holes": 0.19}, "doped": {"for electrons": 0.54, "for holes": 0.38}}}, "at_a_lower_density_in_r2SCAN": {"dopant_density_in_1e14_per_cm2": 0.81, "segregation_energy_eV": {"from the interior of NiSi₀.₅Ge₀.₅": -1.22}, "electron_barrier_shift_eV": -0.08, "neighbours_at_the_interface": "3 Ge at 2.63 to 2.75 Å, 6 Si at 2.64 to 3.05 Å and 4 Ni at 2.86 to 3.34 Å"}, "over_all_sorts_of_site_in_r2SCAN": {"lowest_sort": {"at the interface": "in place of Si", "inside Si₀.₅Ge₀.₅": "in place of Si", "inside NiSi₀.₅Ge₀.₅": "in place of Ge"}, "segregation_energy_eV": {"from the interior of Si₀.₅Ge₀.₅": -2.81, "from the interior of NiSi₀.₅Ge₀.₅": -0.45}, "electron_barrier_shift_eV": -0.02}, "sites": [{"relaxed_in": "r2SCAN", "place": "the interior of Si₀.₅Ge₀.₅", "sort": "in place of Ge", "height_over_the_boundary_A": -16.2, "neighbours": "3 Ge at 2.54 to 3.06 Å and 3 Si at 2.54 to 3.16 Å", "replaces_atom": 46, "moved_off_that_site_A": 1.0, "counts_as_the_interface": false, "energy_eV": {"r2SCAN": 2.7}, "raises_the_upper_ends_levels_against_the_lowers_by_eV": {"r2SCAN": 0.36}}, {"relaxed_in": "r2SCAN", "place": "the interior of Si₀.₅Ge₀.₅", "sort": "in place of Si", "height_over_the_boundary_A": -16.2, "neighbours": "3 Si at 2.55 to 3.16 Å and 4 Ge at 2.55 to 3.27 Å", "replaces_atom": 44, "moved_off_that_site_A": 1.0, "counts_as_the_interface": false, "energy_eV": {"r2SCAN": 2.65}, "raises_the_upper_ends_levels_against_the_lowers_by_eV": {"r2SCAN": 0.3}}, {"relaxed_in": "r2SCAN", "place": "the second atomic layer of NiSi₀.₅Ge₀.₅", "sort": "in place of Ni", "height_over_the_boundary_A": 1.2, "neighbours": "3 Ge at 2.56 to 2.74 Å, 4 Si at 2.63 to 3.23 Å and 3 Ni at 2.87 to 3.22 Å", "replaces_atom": 96, "moved_off_that_site_A": 0.6, "counts_as_the_interface": true, "energy_eV": {"r2SCAN": 0.25}, "electron_barrier_shift_eV": {"r2SCAN": 0.04}}, {"relaxed_in": "r2SCAN", "place": "the second atomic layer of NiSi₀.₅Ge₀.₅", "sort": "in place of Ni", "height_over_the_boundary_A": 1.2, "neighbours": "3 Ge at 2.64 to 2.73 Å, 6 Si at 2.65 to 3.08 Å and 4 Ni at 2.90 to 3.29 Å", "replaces_atom": 99, "moved_off_that_site_A": 0.9, "largest_move_of_another_atom_A": 0.9, "counts_as_the_interface": true, "energy_eV": {"r2SCAN": 0.0, "HSE06": 0.0}, "electron_barrier_shift_eV": {"r2SCAN": -0.15, "HSE06": -0.19}}, {"relaxed_in": "r2SCAN", "place": "the third atomic layer of NiSi₀.₅Ge₀.₅", "sort": "in place of Si", "height_over_the_boundary_A": 2.9, "neighbours": "6 Ni at 2.66 to 2.96 Å, 4 Si at 2.74 to 3.24 Å and 5 Ge at 2.83 to 3.34 Å", "replaces_atom": 102, "moved_off_that_site_A": 0.5, "largest_move_of_another_atom_A": 1.2, "counts_as_the_interface": true, "energy_eV": {"r2SCAN": -0.16, "HSE06": -0.15}, "electron_barrier_shift_eV": {"r2SCAN": -0.02, "HSE06": 0.0}}, {"relaxed_in": "r2SCAN", "place": "the third atomic layer of NiSi₀.₅Ge₀.₅", "sort": "in place of Ni", "height_over_the_boundary_A": 3.1, "neighbours": "3 Ni at 2.63 to 2.85 Å, 4 Si at 2.65 to 2.95 Å and 3 Ge at 2.77 to 2.90 Å", "replaces_atom": 98, "moved_off_that_site_A": 0.7, "largest_move_of_another_atom_A": 1.3, "counts_as_the_interface": true, "energy_eV": {"r2SCAN": 1.02}, "electron_barrier_shift_eV": {"r2SCAN": 0.04}}, {"relaxed_in": "r2SCAN", "place": "the third atomic layer of NiSi₀.₅Ge₀.₅", "sort": "in place of Ge", "height_over_the_boundary_A": 3.3, "neighbours": "7 Ni at 2.63 to 3.12 Å, 4 Si at 2.76 to 3.16 Å and 3 Ge at 2.95 to 3.28 Å", "replaces_atom": 101, "counts_as_the_interface": true, "energy_eV": {"r2SCAN": -0.06}, "electron_barrier_shift_eV": {"r2SCAN": 0.06}}, {"relaxed_in": "r2SCAN", "place": "the third atomic layer of NiSi₀.₅Ge₀.₅", "sort": "in place of Ni", "height_over_the_boundary_A": 3.4, "neighbours": "3 Ge at 2.54 to 2.68 Å, 4 Si at 2.65 to 3.01 Å and 6 Ni at 2.76 to 3.30 Å", "replaces_atom": 97, "moved_off_that_site_A": 0.4, "counts_as_the_interface": true, "energy_eV": {"r2SCAN": 1.11}, "electron_barrier_shift_eV": {"r2SCAN": 0.09}}, {"relaxed_in": "r2SCAN", "place": "the interior of NiSi₀.₅Ge₀.₅", "sort": "in place of Ni", "height_over_the_boundary_A": 8.2, "neighbours": "3 Si at 2.56 to 2.62 Å, 3 Ge at 2.66 to 2.70 Å and 8 Ni at 2.81 to 3.33 Å", "replaces_atom": 131, "moved_off_that_site_A": 0.4, "largest_move_of_another_atom_A": 0.7, "counts_as_the_interface": false, "energy_eV": {"r2SCAN": 1.39, "HSE06": 1.41}}, {"relaxed_in": "r2SCAN", "place": "the interior of NiSi₀.₅Ge₀.₅", "sort": "in place of Ni", "height_over_the_boundary_A": 8.2, "neighbours": "3 Si at 2.60 to 2.62 Å, 6 Ni at 2.65 to 3.31 Å and 4 Ge at 2.65 to 3.13 Å", "replaces_atom": 134, "counts_as_the_interface": false, "energy_eV": {"r2SCAN": 1.64}}, {"relaxed_in": "r2SCAN", "place": "the interior of NiSi₀.₅Ge₀.₅", "sort": "in place of Ge", "height_over_the_boundary_A": 8.2, "neighbours": "7 Ni at 2.57 to 2.98 Å, 4 Si at 2.91 to 3.20 Å and 4 Ge at 2.94 to 3.21 Å", "replaces_atom": 138, "counts_as_the_interface": false, "energy_eV": {"r2SCAN": 0.29}}], "change_in_an_electrons_potential_energy": {"about": "In r²SCAN, with the dopant on that lowest site: the median over the other atoms in slices of 4 Å, against the deep atoms of Si₀.₅Ge₀.₅.", "height_over_the_boundary_A": [-29, -25, -22, -19, -14, -10, -6, -2, 2, 6, 10, 14, 16], "eV": [0.0, 0.0, 0.0, 0.0, 0.0, 0.0, -0.01, -0.02, 0.16, 0.18, 0.15, 0.15, 0.15]}, "structures": {"about": "Cartesian positions in Å, both relaxed in r²SCAN. The doped one has the lowest site at the interface, and began from PET-MAD's relaxed structure. Atoms count from 1.", "cell": [[5.5488, 5.5488, 0.0], [-5.5488, 5.5488, 0.0], [0.0, 0.0, 60.2938]], "boundary_z": 37.36, "held_atoms": [1, 2, 3, 5, 17, 18, 19, 21, 33, 34, 35, 36, 37, 38, 39, 40, 147, 148, 149, 150, 151, 152, 153, 154, 171, 172, 173, 174, 175, 176, 177, 178], "clean": ["Si -1.590 3.885 7.855", "Ge 1.138 6.714 7.809", "Si -0.009 8.303 9.163", "Si -1.347 6.919 10.535", "Ge -2.717 5.565 9.111", "Ge -4.166 4.169 10.511", "Si -0.037 11.057 11.913", "Si -1.368 9.674 13.301", "Ge -2.756 8.297 11.906", "Ge 1.344 1.359 13.294", "Si -0.036 2.744 14.689", "Si 4.181 6.907 16.076", "Ge 2.797 5.523 14.682", "Ge 1.349 4.136 16.073", "Si -0.036 5.521 17.464", "Ge -2.752 2.748 17.463", "Si -1.590 9.435 7.854", "Ge 1.139 1.164 7.810", "Si -0.009 2.753 9.164", "Si -1.348 1.370 10.536", "Ge 2.831 5.565 9.110", "Ge 1.383 4.169 10.510", "Si -0.037 5.508 11.912", "Si -1.368 4.126 13.301", "Ge 2.793 8.297 11.907", "Ge 1.344 6.908 13.294", "Si -0.036 8.292 14.689", "Si -1.368 6.907 16.076", "Ge -2.752 5.523 14.682", "Ge 1.349 9.684 16.073", "Si 5.512 5.521 17.464", "Ge -2.752 8.297 17.463", "H -2.657 2.882 7.624", "H -1.137 4.275 6.495", "H 0.102 5.608 7.579", "H 1.543 7.179 6.412", "H -2.655 8.431 7.624", "H -1.137 9.824 6.493", "H -5.445 5.607 7.578", "H 1.546 1.631 6.413", "Si -1.367 4.136 18.853", "Ge 1.347 6.911 18.852", "Si -0.037 8.299 20.242", "Si -1.368 6.912 21.629", "Ge -2.753 5.524 20.241", "Ge 1.348 9.687 21.631", "Si 5.511 5.527 23.019", "Si -1.368 9.689 24.408", "Ge -2.752 8.299 23.020", "Ge 1.347 1.365 24.409", "Si -0.036 2.755 25.797", "Si -1.370 1.367 27.179", "Ge 2.793 5.524 25.797", "Ge 1.348 4.139 27.194", "Si -0.043 5.535 28.571", "Ge -2.749 2.747 28.579", "Si -1.367 9.684 18.853", "Ge 1.347 1.362 18.852", "Si -0.037 2.750 20.242", "Si -1.368 1.363 21.629", "Ge 2.796 5.524 20.241", "Ge 1.348 4.138 21.631", "Si -0.038 5.527 23.019", "Si -1.368 4.140 24.408", "Ge -2.752 2.750 23.020", "Ge 1.347 6.914 24.409", "Si -0.036 8.304 25.797", "Si -1.370 6.916 27.179", "Ge -2.756 5.525 25.797", "Ge 1.348 9.688 27.194", "Si 5.505 5.535 28.571", "Ge -2.749 8.296 28.579", "Si -1.367 4.146 29.961", "Ge 1.342 6.914 29.967", "Si -0.027 8.324 31.353", "Si -1.376 6.922 32.689", "Ge -2.772 5.510 31.353", "Ge 1.355 9.680 32.797", "Si 5.473 5.579 34.106", "Si -1.346 9.719 35.506", "Ge -2.712 8.254 34.162", "Ge 1.330 1.344 35.553", "Ge 2.514 5.207 36.939", "Si -1.367 9.695 29.961", "Ge 1.342 1.365 29.967", "Si -0.027 2.775 31.354", "Si -1.376 1.373 32.690", "Ge 2.777 5.510 31.353", "Ge 1.355 4.131 32.797", "Si -0.076 5.579 34.106", "Si -1.345 4.170 35.506", "Ge -2.712 2.705 34.162", "Ge 1.329 6.893 35.553", "Si 0.126 8.510 36.950", "Ge -3.035 5.207 36.939", "Ni 1.538 3.788 38.689", "Ni -1.284 6.700 40.695", "Ni 1.530 6.017 40.665", "Ni -1.062 8.659 39.070", "Si -2.990 7.413 39.230", "Ge 3.211 4.427 40.534", "Si 0.555 8.156 40.624", "Ge -0.123 5.308 39.091", "Ni 1.555 3.832 42.319", "Ni -1.299 6.717 43.904", "Ni 1.560 6.010 43.958", "Ni -1.167 8.699 42.245", "Si -2.988 7.287 42.316", "Ge 3.292 4.428 43.939", "Si 0.515 8.112 43.940", "Ge -0.180 5.383 42.304", "Ni 1.538 9.337 38.689", "Ni 4.265 6.700 40.695", "Ni -4.019 6.016 40.665", "Ni -1.062 3.110 39.070", "Si 2.559 7.413 39.230", "Ge -2.337 4.427 40.534", "Si 0.555 2.607 40.624", "Ge -0.123 10.857 39.092", "Ni 1.555 9.380 42.319", "Ni 4.250 6.717 43.904", "Ni -3.989 6.010 43.958", "Ni -1.167 3.150 42.245", "Si 2.561 7.287 42.317", "Ge -2.257 4.428 43.939", "Si 0.515 2.564 43.940", "Ge 5.369 5.383 42.304", "Si 0.126 2.961 36.950", "Si -1.284 6.764 37.699", "Si 4.265 6.764 37.699", "Ni 1.523 3.834 45.580", "Ni -1.302 6.710 47.252", "Ni 1.559 6.010 47.202", "Ni -1.153 8.676 45.592", "Si -2.967 7.288 45.583", "Ge 3.282 4.439 47.228", "Si 0.526 8.109 47.226", "Ge -0.205 5.415 45.582", "Ni 1.542 3.829 48.861", "Ni -1.299 6.710 50.478", "Ni 1.558 6.006 50.496", "Ni -1.157 8.685 48.873", "Si -2.993 7.278 48.860", "Ge 3.280 4.440 50.534", "Si 0.532 8.105 50.523", "Ge -0.179 5.393 48.862", "Ni 1.543 3.827 52.151", "Ni -1.289 6.707 53.794", "Ni 1.575 6.005 53.794", "Ni -1.142 8.674 52.151", "Si -2.969 7.275 52.151", "Ge 3.293 4.431 53.794", "Si 0.537 8.106 53.794", "Ge -0.176 5.402 52.151", "Ni 1.523 9.382 45.580", "Ni 4.247 6.710 47.252", "Ni -3.990 6.010 47.202", "Ni -1.153 3.127 45.592", "Si 2.582 7.288 45.583", "Ge -2.267 4.439 47.228", "Si 0.526 2.560 47.226", "Ge 5.344 5.415 45.582", "Ni 1.542 9.377 48.861", "Ni 4.250 6.710 50.478", "Ni -3.991 6.006 50.496", "Ni -1.157 3.136 48.873", "Si 2.555 7.278 48.860", "Ge -2.269 4.440 50.534", "Si 0.532 2.556 50.523", "Ge 5.370 5.393 48.862", "Ni 1.543 9.376 52.151", "Ni 4.260 6.707 53.794", "Ni -3.974 6.005 53.794", "Ni -1.142 3.126 52.151", "Si 2.580 7.275 52.151", "Ge -2.255 4.431 53.794", "Si 0.537 2.557 53.794", "Ge 5.373 5.402 52.151"], "doped": ["Si -1.590 3.885 7.732", "Ge 1.138 6.714 7.686", "Si -0.009 8.303 9.040", "Si -1.330 6.897 10.413", "Ge -2.717 5.565 8.988", "Ge -4.149 4.147 10.388", "Si -0.024 11.020 11.791", "Si -1.343 9.619 13.180", "Ge -2.744 8.260 11.785", "Ge 1.370 1.303 13.173", "Si -0.013 2.675 14.570", "Si 4.217 6.821 15.958", "Ge 2.820 5.455 14.563", "Ge 1.386 4.048 15.954", "Si -0.002 5.421 17.346", "Ge -2.718 2.649 17.346", "Si -1.590 9.435 7.730", "Ge 1.139 1.164 7.687", "Si -0.009 2.753 9.040", "Si -1.331 1.347 10.413", "Ge 2.831 5.565 8.987", "Ge 1.400 4.147 10.388", "Si -0.024 5.471 11.790", "Si -1.342 4.070 13.180", "Ge 2.805 8.259 11.785", "Ge 1.370 6.852 13.173", "Si -0.013 8.224 14.569", "Si -1.332 6.820 15.957", "Ge -2.728 5.454 14.563", "Ge 1.386 9.597 15.954", "Si 5.547 5.421 17.345", "Ge -2.718 8.198 17.345", "H -2.657 2.882 7.501", "H -1.137 4.275 6.372", "H 0.102 5.608 7.456", "H 1.543 7.179 6.289", "H -2.655 8.431 7.500", "H -1.137 9.824 6.370", "H -5.445 5.607 7.455", "H 1.546 1.631 6.290", "Si -1.320 4.018 18.737", "Ge 1.395 6.793 18.735", "Si 0.009 8.168 20.126", "Si -1.310 6.764 21.516", "Ge -2.708 5.394 20.126", "Ge 1.406 9.538 21.517", "Si 5.567 5.365 22.908", "Si -1.299 9.509 24.299", "Ge -2.696 8.139 22.908", "Ge 1.416 1.186 24.298", "Si 0.029 2.565 25.686", "Si -1.291 1.161 27.072", "Ge 2.859 5.335 25.689", "Ge 1.424 3.932 27.084", "Si 0.034 5.312 28.473", "Ge -2.672 2.529 28.476", "Si -1.320 9.567 18.736", "Ge 1.395 1.243 18.734", "Si 0.009 2.618 20.126", "Si -1.310 1.214 21.515", "Ge 2.842 5.393 20.125", "Ge 1.407 3.988 21.515", "Si 0.019 5.364 22.903", "Si -1.299 3.961 24.293", "Ge -2.696 2.589 22.905", "Ge 1.417 6.732 24.293", "Si 0.033 8.108 25.684", "Si -1.288 6.704 27.071", "Ge -2.686 5.333 25.685", "Ge 1.431 9.475 27.077", "Si 5.587 5.308 28.453", "Ge -2.672 8.075 28.462", "Si -1.277 3.903 29.868", "Ge 1.431 6.681 29.867", "Si 0.049 8.078 31.248", "Si -1.284 6.671 32.604", "Ge -2.684 5.267 31.257", "Ge 1.428 9.431 32.687", "Si 5.578 5.299 34.062", "Si -1.214 9.389 35.460", "Ge -2.630 7.984 34.094", "Ge 1.408 1.097 35.497", "Ge 2.584 4.990 36.872", "Si -1.278 9.457 29.843", "Ge 1.440 1.116 29.845", "Si 0.071 2.498 31.238", "Si -1.259 1.086 32.594", "Ge 2.874 5.261 31.240", "Ge 1.476 3.838 32.658", "Si 0.023 5.246 33.949", "Si -1.246 3.870 35.375", "Ge -2.607 2.454 34.005", "Ge 1.477 6.549 35.325", "Si 0.378 8.080 36.779", "Ge -2.818 5.002 36.812", "Ni 1.432 3.651 38.513", "Ni -1.282 6.841 40.430", "Ni 1.374 6.149 40.876", "Zr -1.218 9.270 38.534", "Si -3.158 7.332 39.145", "Ge 2.901 4.442 40.632", "Si 0.597 8.316 40.521", "Ge 0.001 5.271 39.143", "Ni 1.413 3.938 42.384", "Ni -1.315 6.808 43.964", "Ni 1.519 6.070 43.895", "Ni -1.055 8.756 42.176", "Si -2.901 7.504 42.371", "Ge 3.284 4.469 43.900", "Si 0.502 8.185 43.940", "Ge -0.377 5.479 42.277", "Ni 1.670 9.062 38.408", "Ni 4.441 6.450 40.365", "Ni -3.904 6.148 40.972", "Ni -1.082 3.093 39.112", "Si 2.537 7.279 39.335", "Ge -2.419 4.404 40.495", "Si 0.527 2.627 40.675", "Ge 0.759 11.120 38.854", "Ni 1.573 9.454 42.331", "Ni 4.222 6.752 43.936", "Ni -3.998 6.096 43.862", "Ni -1.180 3.155 42.221", "Si 2.570 7.370 42.337", "Ge -2.271 4.496 43.941", "Si 0.452 2.613 43.961", "Ge 5.341 5.444 42.276", "Si 0.121 2.659 36.883", "Si -1.287 6.624 37.783", "Si 4.287 6.571 37.898", "Ni 1.513 3.880 45.561", "Ni -1.321 6.746 47.227", "Ni 1.541 6.044 47.222", "Ni -1.182 8.740 45.608", "Si -3.011 7.320 45.576", "Ge 3.261 4.484 47.230", "Si 0.516 8.144 47.220", "Ge -0.202 5.458 45.575", "Ni 1.529 3.855 48.869", "Ni -1.303 6.724 50.486", "Ni 1.554 6.021 50.485", "Ni -1.164 8.710 48.857", "Si -2.993 7.311 48.865", "Ge 3.278 4.450 50.533", "Si 0.521 8.120 50.520", "Ge -0.201 5.423 48.854", "Ni 1.543 3.827 52.151", "Ni -1.289 6.707 53.794", "Ni 1.575 6.005 53.794", "Ni -1.142 8.674 52.151", "Si -2.969 7.275 52.151", "Ge 3.293 4.431 53.794", "Si 0.537 8.106 53.794", "Ge -0.176 5.402 52.151", "Ni 1.511 9.428 45.583", "Ni 4.233 6.752 47.222", "Ni -4.006 6.046 47.231", "Ni -1.189 3.184 45.601", "Si 2.541 7.314 45.572", "Ge -2.289 4.479 47.237", "Si 0.521 2.600 47.212", "Ge 5.358 5.461 45.568", "Ni 1.526 9.403 48.869", "Ni 4.244 6.724 50.487", "Ni -3.995 6.020 50.484", "Ni -1.161 3.159 48.860", "Si 2.555 7.309 48.862", "Ge -2.271 4.449 50.533", "Si 0.522 2.569 50.521", "Ge 5.346 5.426 48.853", "Ni 1.543 9.376 52.151", "Ni 4.260 6.707 53.794", "Ni -3.974 6.005 53.794", "Ni -1.142 3.126 52.151", "Si 2.580 7.275 52.151", "Ge -2.255 4.431 53.794", "Si 0.537 2.557 53.794", "Ge 5.373 5.402 52.151"]}, "notes_on_the_results": {"warnings": ["At the interface r²SCAN puts Zr 0.16 eV lower in place of Si, so the main values aren't those of its lowest site.", "On some of the other sites r²SCAN's Fermi level reaches a band edge, which limits their shifts.", "The cell is so narrow that on a main site, in r²SCAN, Zr presses one of its neighbours to 2.42 Å from one of its copy's, against 3.41 Å in the clean cell. So the results may be far from a lone dopant's.", "Inside NiSi₀.₅Ge₀.₅, r²SCAN puts Zr 1.10 eV lower in place of Ge, so the main value from there isn't counted from its lowest site.", "In r²SCAN the segregation energy from NiSi₀.₅Ge₀.₅ changes by +0.17 eV at the lower density, so the main value isn't a lone dopant's."]}, "run_times": ["r²SCAN relaxation in our DFT code, 32 runs (178 to 179 atoms): 313 to 1,089 s each on 16 vCPUs (AMD EPYC).", "search of the dopant's sites with the learned potential PET-MAD (178 atoms): 677 s on 16 vCPUs (Intel Xeon).", "r²SCAN single point in our DFT code, 23 runs (2 to 178 atoms): 5 to 666 s each on 16 vCPUs (AMD EPYC).", "r²SCAN single point in our DFT code, 6 runs (178 to 356 atoms): 375 to 756 s each on 32 vCPUs (AMD EPYC).", "HSE06 single point in our DFT code, 4 runs (178 atoms): 636 to 760 s each on 60 vCPUs (Intel Xeon).", "HSE06 single point in our DFT code, 4 runs (178 atoms): 235 to 289 s each on 32 vCPUs (AMD EPYC).", "HSE06 single point in our DFT code, 2 runs (2 atoms): 6 to 7 s each on 16 vCPUs (AMD EPYC).", "HSE06 single point in our DFT code (8 atoms): 100 s on 16 vCPUs (AMD EPYC).", "r²SCAN relaxation in our DFT code, 6 runs (356 atoms): 300 to 758 s each on 32 vCPUs (AMD EPYC).", "r²SCAN band edges of a bulk crystal in our DFT code, 2 runs (4 atoms): 8 to 9 s each on 16 vCPUs (AMD EPYC).", "HSE06 band edges of a bulk crystal in our DFT code (4 atoms): 20 s on 16 vCPUs (AMD EPYC)."]}